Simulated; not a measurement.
{"material": "amorphous Ge₅₆Ga₄₄ oxide", "family": "optical oxide films and glasses", "design": {"base": "Ge", "second": "Ga", "second_percent": 44, "third": null, "third_percent": 0, "fourth": null, "fourth_percent": 0}, "nominal_atomic_percent": {"Ga": 15.83, "Ge": 20.14, "O": 64.03}, "method": "One cell of this glass, which learned potentials quenched from the melt and DFT then relaxed. One cell's values scatter about the glass's. Springs kept the hot anions from pairing. So fast a quench leaves more disorder than a real glass has, and the composition may really crystallise or unmix. VASP then calculated the cells in r²SCAN+rVV10 at one k-point, without spin. A cell counts as relaxed if no force is over 0.15 eV/Å. A learned potential proposes how the ions follow a strain or a field, and directions in which it slides are pinned. That can leave one cell's modulus a fifth too high. The moduli are Voigt's averages, an upper bound. Neighbours are counted within 1.32 times the cation's usual distance to its three nearest anions, and their means are over the cations. The mean bond length averages each kind of bond's median. The formation energy is from the elements' crystals and molecules, whose runs had their own cutoff and k-meshes, with no correction. The electrons' responses are plain r²SCAN's. The spectrum is of independent electrons on a finer mesh, with the empty bands raised by HSE06's shift. Tauc's line is fitted where α is 30,000 to 200,000 per cm, and no gap is given where it ends well below the cells' lowest transitions. The index is at 633 nm, from ε∞ in a finite field, with that spectrum's dispersion.", "check_against_measurements": {"summary": "Against measurements on dense films and bulk glasses of oxides and oxynitrides, this method's mean error, and its root-mean-square error in a change, were: density 1% low and 5% (45 cases); Young's modulus 18% low and 21% (29 cases); index 1% high and 3% (34 cases); dielectric constant κ 3% low and 37% (76 cases); Tauc gap 13% low and 23% (31 cases, and 1 with no value). Over amorphous materials of all sorts, they were 1% high and 2% for 50 bond lengths, and 1% high and 13% for 53 coordination numbers. No formation energy or thermal conductivity was compared.", "properties": {"density": {"bar": "met", "least_change_taken_as_resolved": "12%"}, "Young's modulus": {"bar": "missed, with an error in a change of 21% (23% among films), against a bar of 11% and 64% for predicting no change", "least_change_taken_as_resolved": "26%"}, "refractive index": {"bar": "missed, with an error in a change of 4.1% among films, against a bar of 3.5% and 19% for predicting no change", "least_change_taken_as_resolved": "7%"}, "dielectric constant κ": {"bar": "missed, with an error in a change of 37% (45% among films), against a bar of 15% and 90% for predicting no change", "least_change_taken_as_resolved": "57%"}, "Tauc gap": {"bar": "missed, with an error in a change of 23%, against a bar of 9% and 39% for predicting no change", "least_change_taken_as_resolved": "26%"}, "mean bond length": {"bar": "missed, with an error in a change of 2.7% among films, against a bar of 2% and 22% for predicting no change", "least_change_taken_as_resolved": "4%"}, "mean coordination number": {"bar": "missed, with an error in a change of 13% (15% among films), against a bar of 10% and 69% for predicting no change", "least_change_taken_as_resolved": "17%"}}}, "atoms_in_the_cell": {"Ga": 16, "Ge": 20, "O": 64}, "density_g_per_cm3": 4.989, "youngs_modulus_gpa": 96.446, "mean_coordination": 4.694, "mean_bond_length_angstrom": 1.852, "formation_energy_ev_per_atom": -1.829, "static_dielectric_constant": 10.658, "refractive_index": 1.861, "bulk_modulus_gpa": 78.778, "shear_modulus_gpa": 37.21, "electronic_dielectric_constant": 3.371, "hse06_gap_between_levels_at_gamma_ev": 3.584, "failures": [], "structure_from_the_learned_potential": {"cubic_cell_side_angstrom": 10.65, "positions_angstrom": {"Ga": [[5.765, 8.095, 4.096], [1.435, 7.621, 6.007], [6.253, 2.46, 5.735], [2.755, 10.312, 9.919], [10.603, 8.727, 8.742], [4.038, 0.239, 6.783], [4.988, 1.97, 8.936], [5.533, 5.051, 8.153], [4.609, 4.974, 0.589], [1.014, 3.039, 3.99], [9.853, 2.283, 6.069], [2.616, 4.012, 9.221], [8.484, 1.972, 0.01], [0.884, 1.232, 1.388], [7.228, 8.044, 7.256], [6.53, 5.038, 3.535]], "Ge": [[0.673, 6.907, 2.218], [4.854, 0.298, 3.684], [2.146, 4.334, 1.741], [5.939, 0.886, 0.978], [5.368, 8.851, 9.854], [1.431, 0.206, 5.128], [9.406, 9.453, 5.751], [7.49, 4.742, 0.287], [2.584, 7.118, 9.085], [8.62, 7.157, 4.137], [7.795, 0.877, 7.66], [8.178, 7.834, 0.104], [4.252, 7.631, 6.577], [0.533, 4.778, 6.786], [8.346, 2.453, 3.287], [2.584, 8.633, 3.199], [0.44, 1.353, 8.987], [3.443, 5.878, 3.855], [7.97, 5.096, 6.569], [8.784, 10.245, 2.451]], "O": [[4.57, 6.605, 7.982], [1.842, 6.874, 3.585], [3.191, 3.612, 0.445], [8.012, 1.898, 6.204], [9.081, 9.043, 3.976], [3.132, 6.621, 5.572], [8.821, 8.745, 1.449], [6.307, 4.772, 1.678], [7.415, 6.227, 7.79], [8.037, 9.918, 6.836], [4.952, 5.159, 4.389], [8.824, 8.407, 9.196], [1.436, 8.491, 1.812], [4.825, 1.264, 5.196], [2.296, 4.36, 3.632], [3.921, 0.464, 8.667], [6.407, 7.808, 0.12], [8.179, 3.601, 9.839], [0.905, 3.244, 5.964], [1.744, 1.373, 3.919], [2.559, 8.0, 7.504], [9.444, 4.225, 7.032], [1.564, 9.086, 4.7], [2.41, 0.636, 0.692], [7.673, 0.509, 1.132], [3.574, 8.535, 9.869], [5.965, 9.011, 8.244], [0.949, 5.544, 1.188], [2.241, 0.562, 6.585], [6.916, 3.208, 4.086], [0.056, 8.818, 6.853], [5.964, 1.381, 7.422], [5.959, 5.128, 9.965], [5.07, 10.189, 0.304], [9.836, 6.535, 3.057], [8.615, 7.729, 5.873], [1.585, 5.156, 8.105], [1.706, 2.468, 8.828], [5.945, 7.49, 5.854], [3.571, 5.562, 2.002], [7.053, 7.027, 3.275], [4.122, 7.653, 3.381], [9.839, 1.438, 7.768], [9.755, 2.951, 4.259], [6.476, 4.102, 6.762], [8.083, 5.444, 4.833], [4.234, 9.294, 5.931], [10.314, 1.572, 10.555], [3.201, 5.75, 9.966], [0.973, 7.529, 9.618], [10.304, 0.365, 5.411], [10.361, 0.28, 2.355], [7.794, 0.761, 9.345], [8.547, 6.147, 0.401], [0.984, 2.984, 2.034], [6.128, 9.768, 3.609], [0.985, 10.294, 9.106], [5.24, 1.473, 2.455], [0.319, 6.192, 5.831], [3.36, 10.205, 3.164], [8.077, 0.77, 3.64], [8.437, 3.062, 1.668], [4.283, 3.598, 8.39], [5.761, 2.232, 10.548]]}}, "structure_relaxed_by_dft": {"cubic_cell_side_angstrom": 10.614, "positions_angstrom": {"Ga": [[5.753, 8.09, 4.1], [1.439, 7.619, 5.964], [6.217, 2.471, 5.704], [2.741, 10.23, 9.907], [10.57, 8.672, 8.695], [4.042, 0.27, 6.767], [4.974, 1.957, 8.928], [5.512, 5.043, 8.13], [4.619, 4.94, 0.603], [1.001, 3.052, 3.983], [9.818, 2.288, 6.071], [2.619, 3.989, 9.219], [8.448, 1.93, 10.612], [0.899, 1.218, 1.437], [7.238, 8.033, 7.281], [6.506, 5.031, 3.532]], "Ge": [[0.66, 6.888, 2.173], [4.823, 0.31, 3.67], [2.143, 4.318, 1.738], [5.909, 0.889, 1.0], [5.331, 8.808, 9.845], [1.43, 0.223, 5.105], [9.364, 9.436, 5.718], [7.496, 4.677, 0.287], [2.591, 7.03, 9.003], [8.603, 7.108, 4.138], [7.769, 0.881, 7.64], [8.158, 7.779, 0.09], [4.242, 7.65, 6.565], [0.562, 4.779, 6.776], [8.319, 2.457, 3.271], [2.576, 8.606, 3.153], [0.431, 1.335, 8.98], [3.434, 5.863, 3.853], [7.955, 5.076, 6.575], [8.754, 10.196, 2.451]], "O": [[4.485, 6.57, 7.966], [1.822, 6.868, 3.553], [3.2, 3.555, 0.467], [7.975, 1.917, 6.189], [9.038, 8.999, 3.949], [3.122, 6.623, 5.553], [8.844, 8.711, 1.399], [6.301, 4.753, 1.677], [7.364, 6.196, 7.796], [7.985, 9.892, 6.798], [4.933, 5.125, 4.404], [8.764, 8.348, 9.11], [1.425, 8.472, 1.753], [4.786, 1.293, 5.171], [2.286, 4.359, 3.635], [3.886, 0.461, 8.656], [6.385, 7.762, 0.135], [8.174, 3.555, 9.758], [0.922, 3.235, 5.956], [1.755, 1.385, 3.883], [2.56, 8.034, 7.47], [9.439, 4.216, 7.047], [1.558, 9.074, 4.657], [2.411, 0.691, 0.654], [7.642, 0.487, 1.152], [3.547, 8.465, 9.858], [5.895, 8.958, 8.215], [0.941, 5.513, 1.159], [2.231, 0.578, 6.574], [6.887, 3.206, 4.059], [0.065, 8.808, 6.811], [5.925, 1.362, 7.395], [5.964, 5.083, 9.929], [5.031, 10.151, 0.332], [9.8, 6.487, 3.031], [8.595, 7.701, 5.869], [1.673, 5.195, 8.05], [1.591, 2.55, 8.743], [5.938, 7.473, 5.864], [3.567, 5.545, 2.002], [7.03, 6.999, 3.271], [4.119, 7.63, 3.357], [9.77, 1.4, 7.766], [9.714, 2.98, 4.254], [6.453, 4.087, 6.74], [8.076, 5.413, 4.837], [4.238, 9.304, 5.863], [10.272, 1.525, 10.551], [3.209, 5.707, 9.972], [0.97, 7.456, 9.554], [10.264, 0.39, 5.396], [10.343, 0.254, 2.393], [7.725, 0.705, 9.329], [8.554, 6.095, 0.374], [0.951, 2.991, 2.029], [6.119, 9.758, 3.564], [0.979, 10.239, 9.081], [5.208, 1.512, 2.46], [0.31, 6.185, 5.812], [3.346, 10.184, 3.098], [8.062, 0.775, 3.647], [8.407, 3.059, 1.636], [4.265, 3.574, 8.35], [5.774, 2.242, 10.529]]}}, "run_times": ["melt and quench on the learned potential PET-MAD-S 1.6 (with VASP's single points, to correct its pressure), 6 runs (100 to 103 atoms): 2,018 to 3,803 s each on 16 vCPUs (AMD EPYC).", "r²SCAN+rVV10 relaxation in VASP, 6 runs (100 to 103 atoms): 645 to 1,723 s each on 16 vCPUs (AMD EPYC, Intel Xeon).", "r²SCAN response to a field in VASP, 4 runs (100 to 103 atoms): 2,214 to 3,239 s each on 16 vCPUs (AMD EPYC, Intel Xeon).", "r²SCAN+rVV10 force constants in VASP, 4 runs (100 to 103 atoms): 1,206 to 1,674 s each on 16 vCPUs (AMD EPYC, Intel Xeon).", "r²SCAN+rVV10 elastic constants in VASP, 5 runs (100 to 103 atoms): 1,847 to 3,356 s each on 16 vCPUs (AMD EPYC, Intel Xeon).", "HSE06 levels in VASP, 4 runs (100 to 103 atoms): 339 to 414 s each on 16 vCPUs (AMD EPYC, Intel Xeon).", "r²SCAN optical spectrum in VASP, 4 runs (100 to 103 atoms): 1,525 to 2,446 s each on 16 vCPUs (AMD EPYC, Intel Xeon).", "r²SCAN response to a field in VASP (again, by damped steps, as the Born charges had missed their sum rule), 2 runs (100 to 103 atoms): 3,160 to 5,196 s each on 16 vCPUs (AMD EPYC, Intel Xeon).", "r²SCAN+rVV10 elastic constants in VASP, with no result: 3,745 s on 16 vCPUs (AMD EPYC)."]}